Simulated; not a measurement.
{"formula": "AuIn6Sn2", "space_group": "P-62m", "property": "plasma frequency and Fermi velocity", "method": {"name": "r²SCAN", "program": "The DFT code and BoltzTraP2 26.3.1", "known_error": "In our tests on 28 metals, its plasma frequencies missed the measured ones by 13% in the median and were mostly too high, most of all in the magnets Fe and FeSn, at 1.7 and 2.6 times the measured."}, "notes": ["BoltzTraP2 interpolated the bands from 1232 irreducible k-points. The sums over the Fermi surface are at 300 K, without spin–orbit coupling. The plasma frequency is Drude's, unscreened. All electrons are taken to have one mean free path λ, which isn't calculated. Correlations that make electrons heavier are left out.", "The remaining notes are on the crystal's structure and ground state.", "r²SCAN puts grey tin, the reference for Sn, about 0.1 eV per atom too far below white tin, the metal (against the real difference in Mehl et al., arXiv:2010.07168). So a metal's formation energy can be about 0.1 eV too high for each Sn atom, as our fit to measured intermetallics also finds, with a wide scatter. That changes its energy above the hull only where elemental Sn is a competing phase."], "values": {"plasma_frequency_eV": 5.92, "rms_fermi_velocity_1e5_m_per_s": 9.08, "resistivity_times_mean_free_path_1e-16_ohm_m2": 13.6, "lowest_plasma_frequency_eV": 5.91, "highest_plasma_frequency_eV": 5.94, "resistivity_times_mean_free_path_along_best_axis_1e-16_ohm_m2": 13.6, "resistivity_times_mean_free_path_along_worst_axis_1e-16_ohm_m2": 13.7}, "structure": {"cell": {"a": 7.855, "c": 4.352}, "sites": [["Au", "1a", 0, 0, 0], ["In", "3f", 0.3847, 0, 0], ["In", "3g", 0.7541, 0, 0.5], ["Sn", "2d", "1/3", "2/3", 0.5]], "relaxed_in": "r²SCAN", "starting_structure": "a calculated one from the Alexandria database"}, "ground_state": {"method": "r²SCAN", "program": "dft", "energy_above_hull_meV_per_atom": 69, "magnetic_order": "none"}, "notes_on_the_results": {"notes": ["The plasma frequency is 5.91 eV in the ab plane and 5.94 along c, with a root mean square of 5.92. On their own k-mesh, these sums have 0.42 states per eV and atom at the Fermi level.", "The resistivity times λ is 13.6 × 10⁻¹⁶ Ω m² in the ab plane and 13.7 along c, with a harmonic mean of 13.6."]}, "run_times": {"this_property": ["r²SCAN single point with band energies (9 atoms, 225 k-points, bands at 42 k-points): 28 s on 4 vCPUs (AMD EPYC).", "r²SCAN single point with band energies, 8 runs (9 atoms, 225 k-points): from 14 s (bands at 96 k-points) to 51 s (bands at 1,232 k-points) on 16 vCPUs (AMD EPYC), summing to 3.4 min.", "BoltzTraP2, band interpolation and Boltzmann transport, 5 runs (9 atoms): from 12 s (9 bands, 96 irreducible k-points) to 28 s (10 bands, 1,232 irreducible k-points) on 4 vCPUs (Intel Xeon), summing to 85 s.", "Together these used 61 vCPU-minutes."]}}